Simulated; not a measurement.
{"formula": "Sc6TeO12", "space_group": "R-3", "property": "point defect", "of": {"defect": "interstitial Te"}, "method": {"name": "HSE06 supercell at one k-point, with the atoms held where r²SCAN left them after a search in PBEsol, and corrected for its size", "program": "VASP 6.6.1, with our DFT code for the band gap and the permittivities, and pydefect 0.10.1 for the correction"}, "notes": ["Charges from +6 to +2 were calculated, in a supercell of 114 atoms whose images lie 11.1 Å apart. There, at one mean-value k-point, away from Γ, VASP relaxed 19 defect structures with PBEsol, and then, with r²SCAN, the best at each charge that the defect held. A relaxation stops, often at its first step in the second functional, once it is predicted to gain under 4 meV more in the first or 8 meV in the second, and that gain is counted. One that runs out of steps may have up to 50 meV left. The size correction (after Kumagai and Oba) uses a static permittivity of 17.1 to 18.2 by axis.", "Only its likeliest places were calculated, so a lower one may have been missed. Only the nearest neighbours are listed, so longer bonds may be left out.", "The remaining notes are on the crystal's structure and ground state.", "The gap in r²SCAN is typically 20 to 30% too narrow, by our tests."], "caution": "Some of these results are doubtful; see the notes after them.", "values": {"host_band_gap_eV": 5.4, "stable_charges": null, "transition_levels": [{"charges": "+6/+4", "above_valence_band_eV": 2.05, "below_conduction_band_eV": 3.35}, {"charges": "+4/+2", "above_valence_band_eV": 2.52, "below_conduction_band_eV": 2.89}, {"charges": "+2/+1", "above_valence_band_eV": null, "below_conduction_band_eV": null}, {"charges": "+1/0", "above_valence_band_eV": null, "below_conduction_band_eV": null}]}, "structure": {"cell": {"a": 9.253, "c": 8.734}, "sites": [["Sc", "18f", 0.0342, 0.2491, 0.64], ["Te", "3a", 0, 0, 0], ["O", "18f", 0.0252, 0.2182, 0.3959], ["O", "18f", 0.0286, 0.1881, 0.8821]], "relaxed_in": "r²SCAN", "starting_structure": "a calculated one from the Materials Cloud three-dimensional crystals database, as copied in the data set Massive Atomic Diversity"}, "ground_state": {"method": "r²SCAN", "program": "our DFT code", "energy_above_hull_meV_per_atom": 0, "magnetic_order": "none"}, "notes_on_the_results": {"notes": ["VASP then ran HSE06 on five of the defect's structures and on the perfect cell, with the atoms held. Those are the states that were stable in r²SCAN or might become so, and the hybrid hasn't tested any other charge. The valence-band top is the perfect cell's highest level, moved by r²SCAN's step from its k-point to the true top, and the gap of 5.4 eV is HSE06's by our DFT code. These values leave out spin–orbit coupling, which hardly changes the ground state's gap.", "The study in r²SCAN has these doubts. Whether a charge more negative than +2 is stable isn't known, since that turns on an energy that this method can't give. The hybrid ran only on its structures, so a level beside a charge of +1 and 0 isn't settled here either.", "As the Fermi level rises through the gap, the defect's charge seems to go from +6 to +4, then +2, then +1, then 0. (+6/+4) lies 2.05 eV above the valence-band top and 3.35 eV below the conduction-band bottom. It takes more than one electron at once (negative U), and there the charge +5 lies 0.68 eV higher. (+4/+2) lies 2.52 eV above the valence-band top and 2.89 eV below the conduction-band bottom. It takes more than one electron at once (negative U), and there the charge +3 lies 0.44 eV higher. (+2/+1) isn't settled: at a charge of +1, its electron might trap itself in so polar a crystal, and no distortion that would trap it was calculated. (+1/0) isn't settled: at a charge of +1, its electron might trap itself in so polar a crystal, and no distortion that would trap it was calculated. It isn't known whether the defect can turn negative.", "Counting from the valence-band top, the study from r²SCAN's energies, in the same gap, has (+6/+4) at 2.02 eV; (+4/+2) at 2.48 eV; (+2/+1) not settled; (+1/0) not settled. Not all of that study's levels are settled.", "At a charge of +4, it has 6 O at 1.97 to 2.21 Å. At a charge of +2, it has 3 O at 1.97 to 2.08 Å, and one Sc atom has moved 1.6 Å away from it. At a charge of +6, it has 6 O at 1.90 Å.", "At a charge of +4, HSE06 leaves a force of 0.9 eV/Å, net of any in the perfect cell, on an atom, so that state might gain up to some tenths of an eV by relaxing.", "At a charge of +6 the correction for the cell's size is 5.2 eV. It takes the charge as a point, and hasn't been tested here at so high a charge, so what rests on that state is less sure than usual.", "HSE06 often makes so wide a gap too narrow, by a few tenths of an eV or, in the widest, by over 2 eV, so levels may lie further from one edge or both than is given, and one just inside the true gap may be missed."], "on_the_method": {"known_error": "This sort of defect wasn't checked systematically, but donors' levels deeper than 0.1 eV were 0.3 eV from measured ones on average, and anion vacancies' 0.5 eV."}}, "run_times": {"this_property": ["Our DFT code, HSE06 single point with band energies (19 atoms, 3×3×3 k-mesh, bands at 5 k-points): 76 s on 16 vCPUs (AMD EPYC).", "Our DFT code, r²SCAN single point with band energies (19 atoms, 100 k-points, bands at 4 k-points): 11 s on 4 vCPUs (AMD EPYC).", "Our DFT code, r²SCAN DFPT Γ-point phonons, permittivity and Born charges with their ground state (19 atoms, 54 k-points, further k-points of its own for the field's response): 33 s on 16 vCPUs (AMD EPYC).", "pydefect, finite-size charge corrections, 29 runs: 2 to 4 s each on 4 vCPUs, summing to 68 s.", "Its runs, timed or not, include those on the perfect crystal, and the semilocal search for the defect's structures."]}}